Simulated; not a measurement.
{"formula": "Pt2AgAu", "space_group": "P4mm", "property": "Bader charges", "method": {"name": "r²SCAN, with Bader's analysis of the density", "program": "our DFT code", "known_error": "In our tests on over 100 crystals, our DFT code's and VASP's mean charges of an element differed by 0.01 e in the median, and by about 0.3 e at most, in perchlorates, where our DFT code's match a calculation with all the electrons."}, "notes": ["Sites are numbered by element in the order of the structure's list, and are given only where an element's atoms differ by 0.05 e or more.", "A Bader charge is not an oxidation state: in a salt it's usually smaller, and in an alloy it also counts how the atoms share the space.", "Our own script averages the atoms' charges, and gives any maximum of the density on a bond between two like atoms of a non-metal or metalloid to those atoms.", "Electrons between the atoms, as in an electride, count as an atom's unless the density has a maximum there.", "The values leave out spin–orbit coupling."], "caution": "The crystal's structure or ground state is in some doubt; see the notes after the results.", "structure": {"cell": {"a": 2.8, "c": 8.288}, "sites": [["Pt", "1a", 0, 0, 0], ["Pt", "1b", 0.5, 0.5, 0.2365], ["Ag", "1a", 0, 0, 0.4872], ["Au", "1b", 0.5, 0.5, 0.7475]], "relaxed_in": "r²SCAN", "starting_structure": "a calculated one from the Alexandria database"}, "values": {"mean_charges_e": {"Pt": -0.08, "Ag": 0.23, "Au": -0.07}, "charges_of_unlike_sites_e": {"Pt1": -0.03, "Pt2": -0.14}, "mean_basin_volumes_Å3": {"Pt": 16.4, "Ag": 15.0, "Au": 17.2}}, "ground_state": {"method": "r²SCAN", "program": "our DFT code", "energy_above_hull_meV_per_atom": 41, "magnetic_order": "none"}, "notes_on_the_results": {"notes": ["The remaining notes are on the crystal's structure and ground state.", "Another structure of this formula, one from our own calculations in space group P2/m, lies 41 meV per atom below the crystal.", "Spin–orbit coupling takes the ground state's density of states at the Fermi level from 0.78 to 0.61 per eV per atom. So large a change may come from a sharp peak, and is then unreliable."]}, "run_times": {"this_property": ["Our DFT code, r²SCAN single point with Bader charges (4 atoms, 3,240 k-points): 22 s on 4 vCPUs (AMD EPYC)."]}}